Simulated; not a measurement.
{"formula": "Ca2Ce3NpN6", "space_group": "C2/m", "property": "band gap", "method": {"name": "HSE06, without phonons or spin–orbit coupling", "program": "dft", "known_error": "We have no test on such magnets, and in our tests on four magnetic dioxides of actinides HSE06 missed the measured gap by 0.3 eV on average."}, "notes": ["The least direct gap is taken within one spin.", "HSE06 with spin–orbit coupling isn't set up here for magnets.", "Spin–orbit coupling, which is left out, splits a partly filled f shell, and may change this gap markedly.", "Coordinates of k are in the reciprocal axes of the conventional cell.", "The remaining notes are on the crystal's structure and ground state.", "r²SCAN leaves the 4f electron of trivalent Ce at the Fermi level, which can make an insulator a metal. A partly filled 4f shell has several states in r²SCAN, and a calculation can end in one that is up to 0.1 eV per atom above the lowest.", "A partly filled 5f shell has several states in r²SCAN, and a calculation can end in one that is up to 0.1 eV per atom above the lowest, with another gap and another ranking of the magnetic orders. In our tests, r²SCAN's volumes for metals with moments on uranium, plutonium or americium ran from 6% too small to 15% too large.", "The ground state's moments on neptunium are the spins alone, without the orbital moments that spin–orbit coupling brings. The real moments on neptunium, and their order, may be quite different, and in many such metals they vanish.", "DFT can miss strong correlation in the 5f bands of neptunium, so the real states at the Fermi level may be quite different.", "r²SCAN can give a metal moments that are too large, or that the real one lacks, and can choose the wrong order."], "values": {"band_gap_eV": 0.05, "gap_type": "indirect", "valence_top_at": "Γ", "conduction_bottom_at": "zone-boundary point k = (0, 1, 0)", "least_direct_gap_eV": 0.21, "least_direct_gap_at": "zone-boundary point k = (0, 1, 0)", "band_gap_with_spin_orbit_eV": null}, "structure": {"cell": {"a": 6.163, "b": 10.662, "c": 6.133, "beta": 109.5}, "sites": [["Ca", "4g", 0, 0.1662, 0], ["Ce", "2c", 0, 0, 0.5], ["Ce", "4h", 0, 0.3324, 0.5], ["Np", "2b", 0, 0.5, 0], ["N", "4i", 0.2756, 0, 0.2561], ["N", "8j", 0.2385, 0.3458, 0.2534]], "relaxed_in": "r²SCAN", "starting_structure": "a calculated one from the Alexandria database"}, "ground_state": {"method": "r²SCAN", "program": "dft", "energy_above_hull_meV_per_atom": 15, "band_gap_eV": 0.0, "band_gap_with_spin_orbit_eV": 0.0, "magnetic_order": "ferromagnetic"}, "notes_on_the_results": {"notes": ["Both edges belong to the majority spin."]}, "run_times": {"this_property": ["HSE06 single point with band energies, 3 runs (12 atoms, 100 k-points, spin-polarised): from 15 min to 46 min (both of those: bands at 11 k-points) on 16 vCPUs, summing to 76 min.", "PBEsol+U single point, 2 runs (12 atoms, 18 k-points, spin-polarised): 25 s to 3.7 min each on 4 vCPUs (Intel Xeon).", "PBEsol+U search for the lowest filling of the orbitals (12 atoms, 18 k-points, spin-polarised, light settings): 3.4 min on 4 vCPUs (Intel Xeon).", "Together these used 21 vCPU-hours."]}}